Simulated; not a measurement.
{"formula": "Li2BaSrAsP", "space_group": "P3m1", "property": "refractive index and optical absorption", "method": {"name": "r²SCAN by independent particles, moved to HSE06's gap, without excitons, local fields, phonons or spin–orbit coupling", "program": "dft", "known_error": "In our tests on 54 crystals with direct gaps over 1.2 eV, it missed the refractive index measured below the gap by 3% on average, while Abbe numbers were about a quarter too high, and absorption near the edge was often only half the measured."}, "notes": ["The onsets share the error of HSE06's gap. In our tests on 150 semiconductors to which it gave 1 to 4 eV, HSE06 missed the measured gap by 0.3 eV on average, and was up to about 1 eV too narrow in ionic ones.", "The remaining notes are on the crystal's structure and ground state.", "The gap in r²SCAN is typically 20 to 30% too narrow, by our tests."], "caution": "Some of these results are doubtful; see the notes after them.", "values": {"refractive_index_at_long_wavelengths": 2.72, "electronic_permittivity": 7.42, "refractive_index_at_589_nm": 3.29, "refractive_index_at_589_nm_by_polarisation": {"across c": 3.16, "along c": 3.56}, "birefringence_at_long_wavelengths": 0.231, "birefringence_at_589_nm": 0.396, "abbe_number": null, "onset_of_direct_absorption_at_1_per_μm_eV": 1.79, "onset_above_band_gap_eV": 0.17, "onset_of_direct_absorption_at_10_per_μm_eV": 2.36, "direct_absorption_at_589_nm_per_μm": 3.5, "efficiency_of_an_ideal_solar_cell_0.5_μm_thick_by_direct_absorption_percent": 23.6}, "structure": {"cell": {"a": 4.507, "c": 8.418}, "sites": [["Li", "1a", 0, 0, 0], ["Li", "1b", "1/3", "2/3", 0.4518], ["Ba", "1c", "2/3", "1/3", 0.7298], ["Sr", "1c", "2/3", "1/3", 0.2225], ["As", "1a", 0, 0, 0.4618], ["P", "1b", "1/3", "2/3", 0.9909]], "relaxed_in": "r²SCAN", "starting_structure": "a calculated one from the Open Quantum Materials Database"}, "ground_state": {"method": "r²SCAN", "program": "dft", "energy_above_hull_meV_per_atom": 9, "magnetic_order": "none"}, "notes_on_the_results": {"notes": ["Every transition is moved up by 0.26 eV, which makes the least direct gap 1.76 eV, as in HSE06. The band gap in HSE06 is 1.62 eV, and without phonons nothing is absorbed between the two.", "The transition across r²SCAN's least direct gap, at Γ, is allowed: its Kane energy 2|p|²/m is 3.58 eV, as a mean over polarisations (0.10 across c and 11 along c). That is summed over the 3 transitions within about 0.03 eV of the lowest.", "Some polarisation reaches 1 per μm at 1.76 eV, and at 2.31 eV all of them do, a spread of 0.55 eV. By axis, it is first reached at 2.31 eV across c and 1.76 eV along c.", "Up to 9 eV, the mean ε₂, smoothed by 0.1 eV, has peaks of 6.9 at 2.6 eV, 11 at 3.6 eV, 8.7 at 4.9 eV and 7.7 at 6.1 eV.", "Light of 589 nm lies above the direct gap, so the index there is the real part of a complex one, which we haven't tested and which can change fast with the wavelength. The mean index rises by 0.3852 from 656 to 486 nm, for an Abbe number of 6.0, which doesn't count, since the crystal absorbs at or near those wavelengths.", "Sunlight (AM1.5G) offers 24.8 mA/cm² above the band gap of 1.62 eV, of which a film 500 nm thick on a mirror, with no reflection at its front, absorbs 19.4 by direct transitions. With only the radiative loss of a perfect absorber with that gap, a film's efficiency would be 23.6%.", "Spin–orbit coupling, which is left out, narrows the band gap by 0.06 eV, and may move the onsets by as much."]}, "run_times": {"this_property": ["HSE06 single point (6 atoms, 144 k-points): 14 s on 16 vCPUs (Intel Xeon).", "r²SCAN single point with independent-particle optics (6 atoms, 144 k-points, 61 bands, k·p interpolation between the k-points): 31 s on 4 vCPUs (Intel Xeon).", "r²SCAN single point with independent-particle optics (6 atoms, 144 k-points, 1 k-point for the optics, 22 empty bands): 13 s on 4 vCPUs (Intel Xeon).", "Together these used 6.7 vCPU-minutes."]}}